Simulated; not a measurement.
{"formula": "CuTcO4Br", "space_group": "P-1", "property": "magnetic ground state among collinear orders", "method": {"name": "r²SCAN", "program": "dft", "known_error": "On insulators without a U in our tests, it told rightly whether a magnet has a net moment or is an antiferromagnet in 124 of 135, missed measured ordered moments by 0.4 μB on average, and gave an order to 9 of 22 that really have none. Its competing phases and elements may have used any of our builds. Put on one zero, their energies agreed within 0.13 meV per atom in nine of ten, but about one magnetic run in fifty ended in another state."}, "notes": ["The moments are spins alone, and a site's is that within a sphere whose radius is about 0.4 of its atom's shortest bond.", "A label such as O1 counts that element's sites, in the structure's order."], "caution": "Some of these results are doubtful; see the notes after them.", "structure": {"cell": {"a": 6.354, "b": 6.451, "c": 6.709, "alpha": 108.07, "beta": 102.98, "gamma": 102.37}, "sites": [["Cu", "2i", 0.1381, 0.3071, 0.1098], ["Tc", "2i", 0.2695, 0.315, 0.6478], ["O", "2i", 0.1111, 0.3535, 0.8298], ["O", "2i", 0.1498, 0.3701, 0.4189], ["O", "2i", 0.2725, 0.0427, 0.5647], ["O", "2i", 0.4556, 0.5042, 0.2209], ["Br", "2i", 0.2494, 0.9177, 0.0191]], "relaxed_in": "r²SCAN", "starting_structure": "a calculated one from the Alexandria database"}, "values": {"magnetic_order": "antiferromagnetic", "kind_of_order_is_decided_in_this_method": true, "net_moment_μB_per_formula_unit": 0.0, "site_moments_μB": {"Cu": [0.55, -0.55], "O1": [0.04, -0.04], "Br": [0.1, -0.1]}, "list_of_orders": [{"order": "the ground state's order (spins opposed in all of the Cu–Cu pairs at 3.63 Å, none at 3.80 Å, none at 5.47 Å and all at 5.56 Å)", "energy_meV_per_magnetic_atom": -28}, {"order": "spins opposed in none of the Cu–Cu pairs at 3.63 Å, all at 3.80 Å, none at 5.47 Å and all at 5.56 Å", "energy_meV_per_magnetic_atom": -28}, {"order": "spins opposed in all of the Cu–Cu pairs at 3.63 Å, all at 3.80 Å, all at 5.47 Å and all at 5.56 Å", "energy_meV_per_magnetic_atom": -28}, {"order": "spins opposed in none of the Cu–Cu pairs at 3.63 Å, none at 3.80 Å, all at 5.47 Å and all at 5.56 Å", "energy_meV_per_magnetic_atom": -27}, {"order": "parallel spins", "energy_meV_per_magnetic_atom": 0}]}, "ground_state": {"method": "r²SCAN", "program": "dft", "energy_above_hull_meV_per_atom": 31}, "notes_on_the_results": {"notes": ["By their coarse meshes of k-points, the list's energies can be several meV off.", "The crystal's relaxation began in space group C2/m with 14 atoms in the primitive cell, and didn't keep that symmetry.", "Spins are opposed in all of the Cu–Cu pairs at 3.63 Å and in none at 3.80 Å. The spins form alternating (011) layers, 3.6 Å apart.", "This is the lowest state found from 34 collinear starts. The list's distances and energies, per Cu, are from rougher runs with fewer k-points, on one structure close to the final one. With the two compared states relaxed and with the full k-points, this state lies 53 meV per Cu below parallel spins. The comparison of the orders leaves out another run of the search, which is ferromagnetic, with a net 1.0 μB per formula unit, and lies 28 meV per Cu above this state, though it has 27% of this state's k-points and isn't relaxed (with forces of up to 0.16 eV/Å). The list leaves out further states, from −27 up.", "A start with parallel spins that is relaxed from this order's structure ends 15.5 meV per Cu above it. So the larger difference holds a change of structure, and isn't only a coupling of the spins.", "Without a U, the gap in r²SCAN of a compound with moments on an open d shell can be several times too narrow."]}}